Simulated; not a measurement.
{"formula": "Rb2Cu3F8", "space_group": "C2/m", "property": "relaxed structure and formation energy", "method": {"name": "r²SCAN+U (U = 3 eV on Cu)", "program": "dft", "known_error": "On oxides, oxysalts and halides of mono- and divalent Cu in our tests, each left out of the fit of its elements' energies, it missed measured formation enthalpies by 0.02 eV per atom on average. Its competing phases and elements may have used any of our builds. Put on one zero, their energies agreed within 0.13 meV per atom in nine of ten, but about one magnetic run in fifty ended in another state."}, "notes": ["A learned potential took the relaxation's first steps, and DFT finished it. No distortion of lower symmetry was looked for, except any that an order of spins or orbitals brings, so the crystal may be unstable against one.", "The hull is built from a list of measured and predicted phases of these elements, in the same method. Most of those were relaxed by a learned potential and then loosely by DFT, which in a few left the potential's cell as it was.", "The energies of the metals with a U, and of O₂, F₂ and Cl₂, each have a shift that is fitted to measured formation enthalpies.", "A label such as Cu1 counts that element's sites, in the structure's order.", "The formation energy is relative to bcc Rb, Cu's fitted energy and F₂'s fitted energy.", "Our list of phases has no other structure of this formula, so none was compared.", "In our tests on five chlorides and bromides, the gap in r²SCAN with a U was up to 1.5 eV too narrow. We have tested no fluoride, whose gap may be several eV too narrow.", "r²SCAN+U can choose the wrong magnetic order, or give one to a crystal that really has none."], "caution": "Some of these results are doubtful; see the notes after them.", "values": {"formation_energy_eV_per_atom": -2.218, "energy_above_hull_meV_per_atom": 66, "band_gap_eV": 2.54, "gap_is_direct": false, "least_direct_gap_eV": 2.55, "density_g_per_cm3": 4.02, "volume_Å3_per_atom": 16.3, "magnetic_order": "ferromagnetic", "kind_of_order_is_decided_in_this_method": false, "net_moment_μB_per_formula_unit": 3.0, "dimensions_of_bonding": 3, "is_polar": false, "nearest_neighbours_Å": {"Cu–F": 1.89, "Rb–F": 2.69}, "neighbours": {"Rb": "6 F (3 at 2.69, 1 at 2.77 and 2 at 2.91 Å) [distorted RbF₆ trigonal prism]", "Cu1": "6 F (4 at 1.89 and 2 at 2.64 Å) [CuF₄ square]", "Cu2": "6 F (2 at 1.94, 2 at 1.97 and 2 at 2.23 Å) [CuF₆ octahedron, uneven bonds, angles 81 to 99°]", "F1": "3 Cu (2 at 1.97 and 1 at 2.64 Å, the nearest two 97° apart) and 1 Rb at 2.77 Å", "F2": "2 Cu at 1.94 Å (99° apart) and 1 Rb at 2.69 Å", "F3": "2 Cu at 1.89 and 2.23 Å (110° apart) and 2 Rb at 2.69 and 2.91 Å"}, "shortest_distances_of_other_pairs_Å": {"Cu–Cu": 2.95, "Rb–Cu": 3.79, "Rb–Rb": 3.83}, "lowest_mixture_of_other_formulas": [{"formula": "RbCuF3", "space_group": "I4/mcm", "share_of_atoms": 0.769, "formation_energy_eV_per_atom": -2.406, "structure_is_from": "the Materials Project"}, {"formula": "CuF2", "space_group": "P2_1/c", "share_of_atoms": 0.231, "formation_energy_eV_per_atom": -1.878, "structure_is_from": "the Materials Project"}], "energy_above_that_mixture_meV_per_atom": 66}, "structure": {"cell": {"a": 12.28, "b": 5.911, "c": 6.072, "beta": 105.91}, "sites": [["Rb", "4i", 0.2818, 0, 0.8269], ["Cu", "2a", 0, 0, 0], ["Cu", "4h", 0, 0.2506, 0.5], ["F", "4i", 0.0955, 0, 0.4467], ["F", "4i", 0.3986, 0, 0.5114], ["F", "8j", 0.078, 0.221, 0.876]], "relaxed_in": "r²SCAN+U (U = 3 eV on Cu)", "before_relaxation": {"source": "a calculated one from the Alexandria database", "space_group": "C2/m", "cell": {"a": 12.28, "b": 6.075, "c": 6.194, "beta": 106.39}, "sites": [["Rb", "4i", 0.2858, 0, 0.8287], ["Cu", "2a", 0, 0, 0], ["Cu", "4h", 0, 0.2497, 0.5], ["F", "4i", 0.0976, 0, 0.4526], ["F", "4i", 0.3977, 0, 0.5075], ["F", "8j", 0.0777, 0.2181, 0.8759]]}}, "notes_on_the_results": {"notes": ["Another state ties with parallel spins, which are shown by convention.", "Through its 6 F, each Cu shares edges with 4 Cu. That count leaves out Rb.", "The relaxed crystal is itself among the listed phases, one from Alexandria.", "The magnetic order is undecided, since the lowest states are too close to rank with confidence.", "The gap depends on the order: in r²SCAN+U and on the same k-points, another state, with opposed spins and no net moment, has a gap that is 0.05 eV wider.", "Occupations of the d shells' natural orbitals, out of 1 for each spin, with U = 3 eV on Cu: Cu1, majority 1.00 × 2, 0.99 × 2, 0.98 and minority 1.00 × 2, 0.99, 0.98, 0.25; Cu2, majority 1.00 × 3, 0.99 × 2 and minority 1.00 × 3, 0.99, 0.19.", "The electrons with a U may settle in several states, and this is the lowest that a search found in this cell.", "The band gap runs from the top of the valence bands at the zone-boundary point k = (0, 0, 0.5) in the majority spin to the bottom of the conduction bands at a point near k = (0.03, 0.33, −0.05) in the other. The least direct gap within one spin lies at a point near k = (0, 0.36, 0). Here k is in the reciprocal axes of the conventional cell."]}, "run_times": {"relaxation_and_ground_state": ["The learned potential PET-MAD, first guess at the structure, which DFT may not use (13 atoms): 14 s on 4 vCPUs (Intel Xeon).", "r²SCAN+U single point, 14 runs: from 7 s (13 atoms, 30 k-points, light settings) to 39 s (26 atoms, 16 k-points, spin-polarised, light settings) on 4 vCPUs (Intel Xeon), summing to 4.5 min.", "r²SCAN+U single point, 11 runs (spin-polarised): from 6 s (26 atoms, 15 k-points, light settings) to 38 s (26 atoms, 120 k-points) on 16 vCPUs, summing to 2.9 min.", "r²SCAN+U search for the lowest filling of the orbitals, 2 runs (13 atoms, 15 k-points, spin-polarised, light settings): 11 to 61 s each on 4 vCPUs (Intel Xeon).", "r²SCAN+U relaxation (13 atoms, 48 k-points, spin-polarised, 8 steps): 18 s on 16 vCPUs (Intel Xeon).", "r²SCAN+U single point with band energies, 3 runs (13 atoms, 240 k-points, spin-polarised): from 15 s (bands at 57 k-points) to 40 s (bands at 107 k-points) on 16 vCPUs, summing to 80 s.", "Together these used 96 vCPU-minutes."]}}